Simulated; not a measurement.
{"material": "amorphous SiO₂/largely crystalline HfO₂ with an oxide layer of Sr", "family": "dipole layers between amorphous silica and largely crystalline hafnia", "design": {"dopant": "Sr", "codopant": null, "share": 50}, "added_cations_1e14_per_cm2": {"Sr": 7.26}, "method": "Learned potentials made this structure. NEP89 quenched the two films, and PET-MAD relaxed them, and then, with every mass set to 25 u, melted the middle of the stack at 5000 K, held it at 3200 K for 4.5 ps, cooled it to 1400 K in 9 ps and then to 100 K, and relaxed it. r²SCAN at 500 eV (PAW, Γ point, dipole correction) then relaxed it for up to 12 steps, towards 0.12 eV/Å. Atoms tagged 0 stayed where the potentials put them, and those tagged 2 moved as one body. The undoped stacks' and crystalline oxides' values were calculated beforehand in the DFT code, with the same PAW files. A threshold shift is the vacuum step of a blank, which is the same stack with a layer of HfO₂, less this stack's.", "check_against_measurements": "This method missed its check: for six elements, differences between mean shifts were 0.32 V off, where 0.25 was allowed and predicting no change gives 0.44. That supports a large change's direction, and not its size. The other quantities are unchecked. Measured with Sr alone, in other stacks: the most negative of five caps of unknown dose (Kirsch et al., Applied Physics Letters, 2008), whose shifts were 0.25 to 0.6 V in size (Sivasubramani et al., VLSI Symposium 2007).", "limits": "There is no silicon channel, gate metal or fixed charge, and the layer was put at the interface by hand. The potentials have no explicit long-range electrostatics. PET-MAD's energies favour large dipoles more than r²SCAN's do, so it probably exaggerates differences between layers. The slab's free faces can set its gap. The melt's height is fixed by an assumed volume for each oxide, which the added thickness mostly repeats.", "note": "This is one small glass. Its step scatters from glass to glass by 0.6 to 1.2 V, depending on the layer, so only the mean of many is a prediction. A state's shares are as the DFT code divides it among the atoms, and another division would give other shares.", "zero_of_the_shifts": "The blank only adds HfO₂ to HfO₂, which should shift nothing, yet its vacuum step lies 0.26 ± 0.05 V from that of the stack with no layer, for an unknown cause. So the zero of these shifts is unsure by about that much, and those from the blank were mostly more negative than the measured ones.", "threshold_shift_of_all_cells_V": {"mean": -1.185, "standard_error": 0.085, "cells": 127, "mean_from_the_stack_with_no_layer": -0.909}, "r2SCAN": {"vacuum_step_hafnia_less_silica_eV": -0.727, "slab_gap_eV": 4.064, "highest_filled_state_shares": {"O": 0.95, "Si": 0.0, "Hf": 0.05, "Sr": 0.0}, "lowest_empty_state_shares": {"O": 0.5, "Si": 0.0, "Hf": 0.49, "Sr": 0.01}, "threshold_shift_V": -0.948, "largest_force_left_eV_per_angstrom": 0.845, "dopants": {"Sr": {"effective_coordination_number": 5.36, "oxygen_bond_angstrom": 2.565, "share_of_its_oxygens_on_Si": 0.7, "share_of_its_oxygens_on_Hf": 0.53}}, "Si_O_Si_bridges": 38, "oxygens_on_one_Si": 20, "O_O_bonds": 0}, "structure_from_the_learned_potentials": {"cell_angstrom": [10.5, 10.5, 29.0], "elements": "O O O Si O O O Si Si Si O O O O Si O O O O O O O O O O Si Si O O O Si Si O Si O O Si O O O Si Si Si O Si O O Si O O O O O O O O Si O Si O O Si Si O Si O Si Si O Si O O O Hf O O Hf O O Hf O O O Hf O O Hf Hf Hf O O Hf Hf O O O Hf Hf O O O O O O O Hf O Hf Hf Hf O O O O O O O Hf O O Hf O O Hf O Hf O O O Hf Hf O Hf O O O O O O O O Hf Hf O O Sr Sr Sr O O Sr O Sr O Sr O Sr O Sr O", "tags": "1001110110101101100000101001101011100010000010100111001000101100001101112212211111121222211122112122221221111212122211112211211111112121122221211111111111111111", "positions_angstrom": [[6.494, 1.259, 11.416], [8.244, 7.063, 5.032], [1.873, 1.411, 6.851], [1.472, 4.872, 17.506], [5.213, 5.98, 11.145], [2.581, 5.319, 12.206], [1.326, 9.439, 7.12], [6.78, 5.487, 10.852], [9.898, 2.698, 9.5], [7.905, 9.722, 8.327], [7.046, 3.889, 11.315], [9.821, 8.393, 6.31], [7.733, 6.269, 11.85], [2.486, 10.096, 12.235], [4.308, 3.884, 6.24], [6.797, 1.166, 14.598], [6.072, 2.742, 9.233], [9.495, 9.501, 8.656], [7.973, 9.884, 5.116], [5.726, 4.216, 5.516], [7.394, 2.097, 5.384], [3.8, 10.243, 7.345], [8.824, 3.014, 13.689], [7.485, 3.846, 7.433], [7.244, 5.66, 9.285], [7.238, 3.66, 5.82], [0.405, 1.994, 6.6], [0.469, 2.682, 10.672], [3.959, 3.808, 10.502], [1.698, 5.361, 7.587], [5.049, 8.415, 16.846], [2.68, 9.256, 7.968], [10.498, 4.138, 17.479], [3.226, 9.29, 11.074], [8.528, 1.996, 10.117], [7.784, 0.582, 7.446], [1.443, 4.853, 6.056], [3.001, 4.612, 5.546], [1.085, 6.414, 17.129], [8.394, 4.509, 5.042], [8.338, 4.94, 8.291], [3.43, 1.327, 7.24], [1.965, 6.646, 8.526], [0.536, 7.417, 8.583], [6.289, 10.141, 11.059], [4.382, 4.26, 7.844], [9.424, 4.283, 9.322], [0.031, 8.687, 7.712], [7.431, 8.528, 7.288], [2.493, 9.491, 9.598], [2.588, 6.069, 9.853], [4.721, 9.911, 10.848], [0.649, 3.451, 5.963], [0.347, 5.81, 5.253], [7.033, 9.811, 9.651], [4.195, 2.248, 6.153], [9.213, 5.822, 5.568], [9.158, 5.789, 7.195], [2.086, 5.183, 13.79], [9.852, 1.128, 5.72], [4.936, 8.262, 15.245], [10.091, 10.388, 16.541], [8.248, 0.815, 5.892], [3.086, 7.684, 7.907], [8.273, 8.459, 5.873], [10.147, 2.132, 7.995], [3.529, 6.093, 11.15], [4.529, 3.282, 9.131], [3.798, 1.894, 8.712], [7.015, 2.478, 10.477], [3.487, 7.727, 11.578], [6.97, 9.378, 12.273], [9.227, 1.048, 21.693], [5.304, 9.884, 22.394], [8.983, 7.265, 17.963], [4.03, 2.742, 23.591], [5.503, 6.205, 22.081], [9.581, 7.972, 21.3], [2.18, 4.923, 18.939], [3.964, 4.383, 19.501], [10.022, 0.158, 14.96], [3.022, 2.277, 18.937], [0.458, 2.537, 20.073], [2.923, 7.767, 23.337], [2.784, 10.176, 18.97], [1.135, 4.418, 21.898], [5.397, 2.672, 22.051], [7.857, 1.005, 23.229], [0.465, 6.414, 21.881], [8.557, 0.062, 17.224], [7.811, 4.967, 18.838], [7.087, 3.404, 14.628], [2.683, 4.421, 23.2], [3.484, 9.722, 23.786], [9.09, 3.921, 21.431], [7.24, 6.844, 21.064], [0.064, 2.616, 22.158], [8.337, 0.391, 19.347], [6.102, 8.153, 22.882], [6.952, 5.992, 23.578], [3.889, 4.325, 21.555], [6.417, 4.39, 21.674], [2.444, 4.045, 16.506], [8.817, 9.526, 23.191], [1.228, 8.362, 22.428], [6.625, 0.813, 16.486], [7.2, 5.365, 14.888], [0.348, 7.645, 18.537], [9.647, 4.124, 19.462], [8.078, 7.626, 22.752], [0.458, 5.332, 13.986], [9.226, 2.675, 23.71], [4.9, 1.874, 16.981], [1.552, 2.751, 23.763], [1.653, 6.176, 23.642], [1.207, 0.759, 22.222], [6.594, 1.075, 18.607], [7.366, 7.156, 19.069], [6.247, 7.469, 17.416], [4.778, 6.308, 19.883], [10.314, 9.855, 21.629], [3.956, 7.795, 21.679], [4.998, 9.634, 20.152], [3.603, 2.638, 15.571], [6.24, 0.062, 23.968], [6.732, 3.287, 18.43], [7.408, 2.828, 16.546], [8.496, 2.466, 19.155], [7.658, 9.108, 19.593], [3.667, 8.155, 19.63], [1.385, 1.139, 18.963], [10.362, 10.193, 19.617], [7.989, 4.318, 23.076], [10.373, 5.967, 19.872], [6.52, 0.944, 21.664], [1.768, 7.737, 19.941], [5.166, 4.465, 17.918], [6.75, 2.757, 23.559], [9.382, 6.051, 23.088], [3.906, 0.946, 21.715], [4.108, 6.033, 23.6], [4.533, 0.822, 18.996], [2.782, 1.141, 23.362], [2.688, 1.061, 15.045], [5.07, 3.509, 14.552], [0.339, 2.643, 15.214], [2.498, 9.18, 14.626], [2.616, 2.253, 11.753], [2.929, 6.297, 14.562], [0.342, 9.017, 16.944], [8.56, 0.603, 13.072], [5.296, 2.72, 19.896], [9.35, 6.061, 15.874], [2.33, 3.54, 13.961], [6.063, 7.419, 13.214], [5.246, 9.963, 17.235], [4.787, 5.714, 15.939], [3.726, 7.842, 17.596], [9.65, 4.663, 12.043], [0.452, 1.142, 17.214]]}, "structure_after_r2SCAN": {"cell_angstrom": [10.5, 10.5, 29.0], "elements": "O O O Si O O O Si Si Si O O O O Si O O O O O O O O O O Si Si O O O Si Si O Si O O Si O O O Si Si Si O Si O O Si O O O O O O O O Si O Si O O Si Si O Si O Si Si O Si O O O Hf O O Hf O O Hf O O O Hf O O Hf Hf Hf O O Hf Hf O O O Hf Hf O O O O O O O Hf O Hf Hf Hf O O O O O O O Hf O O Hf O O Hf O Hf O O O Hf Hf O Hf O O O O O O O O Hf Hf O O Sr Sr Sr O O Sr O Sr O Sr O Sr O Sr O", "tags": "1001110110101101100000101001101011100010000010100111001000101100001101112212211111121222211122112122221221111212122211112211211111112121122221211111111111111111", "positions_angstrom": [[6.31, 1.328, 11.357], [8.244, 7.063, 5.032], [1.873, 1.411, 6.851], [2.146, 5.594, 17.255], [5.274, 5.941, 11.119], [2.506, 5.243, 12.14], [1.326, 9.439, 7.12], [6.835, 5.467, 10.832], [9.878, 2.685, 9.519], [7.905, 9.722, 8.327], [6.996, 3.894, 11.412], [9.821, 8.393, 6.31], [7.88, 6.29, 11.687], [2.714, 10.035, 12.207], [4.308, 3.884, 6.24], [7.324, 1.837, 14.376], [6.034, 2.875, 9.261], [9.495, 9.501, 8.656], [7.973, 9.884, 5.116], [5.726, 4.216, 5.516], [7.394, 2.097, 5.384], [3.8, 10.243, 7.345], [9.156, 3.566, 13.355], [7.485, 3.846, 7.433], [7.221, 5.625, 9.25], [7.238, 3.66, 5.82], [0.405, 1.994, 6.6], [0.423, 2.609, 10.716], [3.877, 3.926, 10.494], [1.698, 5.361, 7.587], [5.93, 8.813, 16.485], [2.68, 9.256, 7.968], [11.154, 4.901, 17.405], [3.391, 9.146, 11.069], [8.458, 2.024, 10.108], [7.784, 0.582, 7.446], [1.443, 4.853, 6.056], [3.001, 4.612, 5.546], [1.711, 7.107, 16.753], [8.394, 4.509, 5.042], [8.338, 4.94, 8.291], [3.43, 1.327, 7.24], [1.965, 6.646, 8.526], [0.536, 7.417, 8.583], [6.476, 10.195, 11.119], [4.382, 4.26, 7.844], [9.436, 4.285, 9.316], [0.031, 8.687, 7.712], [7.431, 8.528, 7.288], [2.665, 9.508, 9.604], [2.513, 5.96, 9.819], [5.014, 9.503, 11.071], [0.649, 3.451, 5.963], [0.347, 5.81, 5.253], [7.068, 9.857, 9.655], [4.195, 2.248, 6.153], [9.213, 5.822, 5.568], [9.158, 5.789, 7.195], [2.254, 5.413, 13.778], [9.852, 1.128, 5.72], [5.389, 8.452, 15.003], [10.872, 11.201, 16.33], [8.248, 0.815, 5.892], [3.086, 7.684, 7.907], [8.273, 8.459, 5.873], [10.147, 2.132, 7.995], [3.56, 5.883, 11.063], [4.47, 3.314, 9.146], [3.798, 1.894, 8.712], [6.956, 2.53, 10.498], [3.445, 7.55, 11.42], [7.411, 9.677, 12.266], [9.939, 1.996, 21.526], [6.016, 10.833, 22.227], [9.671, 8.193, 17.842], [4.742, 3.69, 23.424], [6.215, 7.154, 21.914], [10.285, 8.925, 21.141], [2.909, 5.954, 18.648], [4.623, 5.298, 19.326], [10.643, 0.94, 14.76], [3.675, 3.289, 19.006], [1.13, 3.495, 19.906], [3.635, 8.716, 23.17], [3.469, 11.173, 18.884], [1.847, 5.366, 21.731], [6.109, 3.62, 21.884], [8.569, 1.954, 23.062], [1.178, 7.362, 21.714], [9.387, 1.04, 17.064], [8.538, 5.826, 18.505], [7.378, 3.969, 14.18], [3.395, 5.369, 23.033], [4.196, 10.671, 23.619], [9.783, 4.859, 21.274], [7.975, 7.751, 20.889], [0.777, 3.564, 21.991], [9.014, 1.267, 19.094], [6.814, 9.102, 22.716], [7.664, 6.941, 23.411], [4.601, 5.273, 21.388], [7.13, 5.339, 21.507], [3.1, 4.608, 16.424], [9.529, 10.474, 23.024], [1.941, 9.311, 22.261], [7.169, 1.55, 16.287], [7.39, 5.915, 14.536], [1.102, 8.321, 18.231], [10.31, 5.007, 19.328], [8.79, 8.575, 22.585], [0.662, 5.673, 14.066], [9.938, 3.623, 23.544], [5.232, 2.162, 16.863], [2.264, 3.699, 23.596], [2.366, 7.125, 23.475], [1.919, 1.707, 22.056], [7.199, 1.932, 18.352], [8.015, 8.056, 18.895], [7.045, 7.767, 17.075], [5.536, 7.251, 19.696], [11.026, 10.804, 21.462], [4.669, 8.743, 21.512], [5.702, 10.573, 19.974], [3.92, 2.89, 15.339], [6.953, 1.01, 23.802], [7.435, 4.147, 18.191], [7.929, 3.7, 16.217], [9.14, 3.333, 19.008], [8.279, 9.992, 19.357], [4.373, 9.1, 19.446], [2.058, 2.09, 18.777], [11.041, 11.249, 19.455], [8.701, 5.267, 22.909], [11.069, 6.846, 19.702], [7.232, 1.892, 21.497], [2.454, 8.703, 19.647], [5.806, 5.198, 17.75], [7.463, 3.706, 23.392], [10.094, 6.999, 22.921], [4.619, 1.894, 21.548], [4.82, 6.982, 23.433], [5.172, 1.852, 19.045], [3.494, 2.09, 23.195], [3.579, 1.282, 14.396], [5.332, 3.875, 14.412], [0.221, 3.511, 15.258], [3.021, 9.382, 14.595], [2.73, 2.141, 12.058], [3.258, 6.556, 14.264], [1.108, 9.824, 16.755], [9.04, 1.071, 12.867], [6.054, 3.668, 19.759], [9.239, 6.645, 16.009], [2.41, 3.755, 14.106], [6.292, 7.661, 12.926], [6.688, 10.222, 16.52], [5.098, 6.061, 15.684], [4.622, 8.786, 17.47], [10.16, 5.111, 11.822], [1.375, 1.942, 16.888]]}, "run_times": ["melt and quench of 2 cells with the learned potential PET-MAD, 64 runs (160 atoms): 2,060 to 5,392 s each on 4 vCPUs (AMD EPYC, Intel Xeon).", "r²SCAN relaxation, 127 runs (160 atoms): 83 to 706 s each on 16 vCPUs (AMD EPYC, Intel Xeon).", "HSE06 single point, 4 runs (160 atoms): 406 to 810 s each on 16 vCPUs (AMD EPYC, Intel Xeon)."]}